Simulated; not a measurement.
{"formula": "C10H9AuBrNS", "space_group": "P-1", "property": "Mössbauer parameters", "of": {"nucleus": "197Au"}, "method": {"name": "r²SCAN+rVV10", "program": "dft", "known_error": "Those of linear gold(I) were 11 to 38% too small, and those of square-planar gold(III) up to 1.9 mm/s off, most of all where the measured one is near zero."}, "notes": ["Spin–orbit coupling is left out, which can move the gradients at and beside Au. In our tests it moved some heavy elements' by next to nothing, and Bi's in Bi₂Se₃ by over half.", "The line was fitted to shifts from −1.47 to +2.45 mm/s, so one outside that range may be further off.", "The remaining notes are on the crystal's structure and ground state.", "In a crystal of molecules, the gap in r²SCAN+rVV10 was typically 35 to 45% narrower than by G₀W₀ in our tests."], "caution": "The crystal's structure or ground state is in some doubt; see the notes after the results.", "values": {"sites": {"Au": {"isomer_shift_mm_per_s": null, "quadrupole_splitting_mm_per_s": -6.67, "Vzz_1e21_V_per_m2": -62.9, "asymmetry": 0.05, "Vzz_axis": "towards a neighbouring C"}}}, "structure": {"cell": {"a": 7.678, "b": 7.856, "c": 9.624, "alpha": 97.52, "beta": 94.46, "gamma": 110.45}, "sites": [["N", "2i", 0.0569, 0.3121, 0.1644], ["H", "2i", 0.0399, 0.8425, 0.6773], ["H", "2i", 0.0614, 0.8437, 0.3075], ["H", "2i", 0.071, 0.4582, 0.664], ["H", "2i", 0.1504, 0.3692, 0.3783], ["H", "2i", 0.2796, -0.0136, 0.8451], ["H", "2i", 0.3301, 0.8272, 0.5965], ["H", "2i", 0.3713, 0.6069, 0.5841], ["H", "2i", 0.3537, 0.1028, 0.2995], ["H", "2i", 0.4613, 0.1745, 0.0711], ["Au", "2i", 0.4279, 0.6176, 0.2597], ["C", "2i", 0.0159, 0.3022, 0.3109], ["C", "2i", 0.0059, 0.7673, 0.0798], ["C", "2i", 0.0673, 0.8069, 0.9502], ["C", "2i", 0.109, 0.8722, 0.2071], ["C", "2i", 0.1177, 0.6032, 0.6541], ["C", "2i", 0.2099, 0.4386, 0.132], ["C", "2i", 0.2323, 0.9535, 0.9449], ["C", "2i", 0.2817, 0.6837, 0.6099], ["C", "2i", 0.2731, 1.0182, 0.2014], ["C", "2i", 0.3332, 0.0586, 0.0721], ["S", "2i", 0.2066, 0.4181, 0.9523], ["Br", "2i", 0.2909, 0.1758, 0.5889]], "relaxed_in": "r²SCAN+rVV10", "starting_structure": "a measured one from the Crystallography Open Database"}, "ground_state": {"method": "r²SCAN+rVV10", "program": "dft", "energy_above_hull_meV_per_atom": 246, "magnetic_order": "none"}, "notes_on_the_results": {"notes": ["The parameters are for atoms at rest. Velocities are for the γ ray of 77.3 keV. The splitting has the sign of eQVzz, for the ground level's tabulated quadrupole moment Q of +547 mb (Stone, IAEA, INDC(NDS)-0833, 2021).", "At Au the isomer shift comes out as +4.01 mm/s.", "By Löwdin's projections in the DFT code, Au's d orbitals hold 9.59 electrons, and dxy + dx²−y² − (dxz + dyz)/2 − dz² is +0.33, with z along the axis of Vzz. These counts move charge from anions to cations, so they compare only between sites with like neighbours, and to about 0.03 electron. A positive imbalance makes Vzz more positive, but uneven p orbitals, which aren't counted, often outweigh it.", "The isomer shift is against a source in Pt, from the density at the nucleus by a straight line that is fitted to the measured shifts of 12 sites. It misses those by nearly a fifth of their range, so the shift isn't given as a value.", "The remaining notes are on the crystal's structure and ground state.", "The crystal's relaxation moved far from the starting structure."]}, "run_times": {"this_property": ["r²SCAN+rVV10 single point with electric field gradients (46 atoms, 80 k-points): 43 s on 4 vCPUs (Intel Xeon).", "r²SCAN+rVV10 single point (46 atoms, 80 k-points): 32 s on 16 vCPUs (AMD EPYC).", "Together these used 11 vCPU-minutes."]}}